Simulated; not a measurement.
{"formula": "Zn2Al2Sn", "space_group": "I4/mmm", "property": "plasma frequency and Fermi velocity", "method": {"name": "r²SCAN", "program": "The DFT code and BoltzTraP2 26.3.1", "known_error": "In our tests on 28 metals, its plasma frequencies missed the measured ones by 13% in the median and were mostly too high, most of all in the magnets Fe and FeSn, at 1.7 and 2.6 times the measured."}, "notes": ["BoltzTraP2 interpolated the bands from 525 irreducible k-points. The sums over the Fermi surface are at 300 K, without spin–orbit coupling. The plasma frequency is Drude's, unscreened. All electrons are taken to have one mean free path λ, which isn't calculated. Correlations that make electrons heavier are left out.", "The remaining notes are on the crystal's structure and ground state.", "r²SCAN puts grey tin, the reference for Sn, about 0.1 eV per atom too far below white tin, the metal (against the real difference in Mehl et al., arXiv:2010.07168). So a metal's formation energy can be about 0.1 eV too high for each Sn atom, as our fit to measured intermetallics also finds, with a wide scatter. That changes its energy above the hull only where elemental Sn is a competing phase."], "values": {"plasma_frequency_eV": 8.71, "rms_fermi_velocity_1e5_m_per_s": 12.1, "resistivity_times_mean_free_path_1e-16_ohm_m2": 8.3, "lowest_plasma_frequency_eV": 7.59, "highest_plasma_frequency_eV": 9.22, "resistivity_times_mean_free_path_along_best_axis_1e-16_ohm_m2": 7.66, "resistivity_times_mean_free_path_along_worst_axis_1e-16_ohm_m2": 9.99}, "structure": {"cell": {"a": 4.013, "c": 11.501}, "sites": [["Zn", "4e", 0, 0, 0.3945], ["Al", "4d", 0, 0.5, 0.25], ["Sn", "2a", 0, 0, 0]], "relaxed_in": "r²SCAN", "starting_structure": "a calculated one from the Open Quantum Materials Database"}, "ground_state": {"method": "r²SCAN", "program": "dft", "energy_above_hull_meV_per_atom": 135, "magnetic_order": "none"}, "notes_on_the_results": {"notes": ["The plasma frequency is 9.22 eV in the ab plane and 7.59 along c, with a root mean square of 8.71. On their own k-mesh, these sums have 0.37 states per eV and atom at the Fermi level.", "The resistivity times λ is 7.66 × 10⁻¹⁶ Ω m² in the ab plane and 9.99 along c, with a harmonic mean of 8.30."]}, "run_times": {"this_property": ["r²SCAN single point with band energies, 4 runs (5 atoms, 512 k-points): from 12 s (bands at 87 k-points) to 23 s (bands at 320 k-points) on 4 vCPUs (Intel Xeon), summing to 72 s.", "r²SCAN single point with band energies (5 atoms, 512 k-points, bands at 525 k-points): 4 s on 16 vCPUs (AMD EPYC).", "BoltzTraP2, band interpolation and Boltzmann transport, 3 runs (5 atoms, 5 bands): from 9 s (187 irreducible k-points) to 11 s (525 irreducible k-points) on 4 vCPUs (AMD EPYC), summing to 30 s.", "Together these used 7.9 vCPU-minutes."]}}